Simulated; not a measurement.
{"formula": "Pd2ZnBi", "space_group": "P4/mmm", "property": "optical response and colour of a metal", "method": {"name": "r²SCAN", "program": "dft", "known_error": "In our tests on 21 metals, its reflectance near 633 nm missed the measured one by 4 percentage points in the median, but by 19 to 28 in copper, TiN and AuAl₂, and in an earlier test by 38 in VN."}, "notes": ["The spectrum is that of independent particles, without local fields or spin–orbit coupling. The free electrons' damping isn't calculated, but taken as 0.1 eV. The transitions between bands are smeared by 0.1 eV, and their lifetimes, which would smooth peaks and dips, are left out.", "A reflectance is a flat surface's at normal incidence, and the colour is that of its mirror reflection in daylight. They and ε are means over polarisations. The film is free-standing and has that mean ε, and the sunlight is AM1.5G. The sphere is far smaller than the wavelength, and a value for a range is a mean over photon energy.", "The lowest plasmon is taken as the first energy at which ε₁ rises through zero with an ε₂ under 2, or under 5 if that zero is sharp. The strongest peak of energy loss can lie far higher. Over 8 eV ε₁ often grazes zero, so the plasmon can be many eV wide, and another zero could have counted. Its energy hasn't been tested against measurement."], "values": {"unscreened_plasma_energy_of_free_electrons_eV": 5.91, "least_unscreened_plasma_energy_over_polarisations_eV": 5.02, "polarisation_of_plasmon_and_onset": "across c", "lowest_plasmon_eV": 11.89, "interband_onset_eV": null, "reflectance_percent": {"450 nm": 59, "550 nm": 61, "633 nm": 66, "650 nm": 67}, "permittivity_at_633_nm": {"ε1": -11, "ε2": 22}, "interband_ε2": {"0.5 eV": 36, "0.75 eV": 35, "1 eV": 33, "1.25 eV": 36, "1.5 eV": 31, "2 eV": 20, "3 eV": 10, "5 eV": 7.2}, "plasmonic_quality_−ε1/ε2_at_633_nm": 0.49, "colour_CIELAB": {"L*": 83, "a*": 3, "b*": 3, "C*": 4}, "sunlight_absorbed_by_an_opaque_piece_percent": 35, "daylight_through_a_10_nm_film_percent": 23, "width_of_hyperbolic_range_eV": 0.0, "absorption_of_a_small_sphere_in_water_um2_per_um3": {"400 to 700 nm": 16, "700 to 1350 nm": 4.1}, "mean_interband_ε2_from_800_to_2500_nm": 34}, "structure": {"cell": {"a": 3.179, "c": 6.975}, "sites": [["Pd", "2g", 0, 0, 0.2023], ["Zn", "1c", 0.5, 0.5, 0], ["Bi", "1d", 0.5, 0.5, 0.5]], "relaxed_in": "r²SCAN", "starting_structure": "a calculated one from the Alexandria database"}, "ground_state": {"method": "r²SCAN", "program": "dft", "energy_above_hull_meV_per_atom": 134, "magnetic_order": "none"}, "notes_on_the_results": {"notes": ["The free electrons' plasma energy is 5.91 eV (6.3 across c and 5.0 along c). The plasmon is given for light polarised across c, where the crystal conducts best. With the transitions between bands, the lowest plasmon lies at 11.89 eV, where that polarisation's ε₁ rises through zero and ε₂, with the free electrons' part, is 1.3.", "Up to 8 eV, the mean ε₂ of the transitions between bands has a local peak of 36 at 0.6 eV. For light polarised across c, the ε₂ of the transitions between bands is already over 1 at 0.3 eV, the lowest energy that is looked at, so no onset is given. A clear window, in which it stays under 1 just above the plasmon, is looked for only where the plasmon lies under 5 eV.", "At 633 nm, depending on the polarisation, it reflects 69% across c and 61% along c, a contrast of 9 points by the unrounded values.", "The absorption of a small sphere of it in water has no strong, clear peak between 0.5 and 5 eV, but rises to 69 μm² per μm³ by 5 eV. The sphere's plasmon needs ε₁ near −3.5 and a small ε₂.", "From 0.93 eV to 1.51 eV, ε₁ is negative for one polarisation and positive for another, and that is the widest of several such stretches. But to count as hyperbolic it has to be larger in size than ε₂ in both, and no such range is 0.05 eV wide. Within that stretch it comes nearest at 1.08 eV, where ε is −14 + 38i across c and 4.2 + 34i along c."]}, "run_times": {"this_property": ["r²SCAN single point with independent-particle optics (4 atoms, 784 k-points, 196-point k-mesh for the optics, 65 bands, k·p interpolation between the k-points): 60 s on 4 vCPUs (Intel Xeon)."]}}